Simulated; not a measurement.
{"formula": "YZnGe", "space_group": "P6_3/mmc", "property": "plasma frequency and Fermi velocity", "method": {"name": "r²SCAN", "program": "The DFT code and BoltzTraP2 26.3.1", "known_error": "In our tests on 28 metals, its plasma frequencies missed the measured ones by 13% in the median and were mostly too high, most of all in the magnets Fe and FeSn, at 1.7 and 2.6 times the measured."}, "notes": ["BoltzTraP2 interpolated the bands from 90 irreducible k-points. The sums over the Fermi surface are at 300 K, without spin–orbit coupling. The plasma frequency is Drude's, unscreened. All electrons are taken to have one mean free path λ, which isn't calculated. Correlations that make electrons heavier are left out."], "caution": "The crystal's structure or ground state is in some doubt; see the notes after the results.", "values": {"plasma_frequency_eV": 2.62, "rms_fermi_velocity_1e5_m_per_s": 5.51, "resistivity_times_mean_free_path_1e-16_ohm_m2": 41.0, "lowest_plasma_frequency_eV": 1.81, "highest_plasma_frequency_eV": 2.95, "resistivity_times_mean_free_path_along_best_axis_1e-16_ohm_m2": 33.0, "resistivity_times_mean_free_path_along_worst_axis_1e-16_ohm_m2": 79.5}, "structure": {"cell": {"a": 4.189, "c": 15.889}, "sites": [["Y", "2a", 0, 0, 0], ["Y", "2b", 0, 0, 0.25], ["Zn", "4f", "1/3", "2/3", 0.1464], ["Ge", "4f", "1/3", "2/3", 0.6146]], "relaxed_in": "r²SCAN", "starting_structure": "a calculated one from the Materials Project"}, "ground_state": {"method": "r²SCAN", "program": "dft", "energy_above_hull_meV_per_atom": 0, "magnetic_order": "none"}, "notes_on_the_results": {"notes": ["The plasma frequency is 2.95 eV in the ab plane and 1.81 along c, with a root mean square of 2.62.", "The resistivity times λ is 33.0 × 10⁻¹⁶ Ω m² in the ab plane and 79.5 along c, with a harmonic mean of 41.0.", "The remaining notes are on the crystal's structure and ground state.", "Learned potentials relaxed some other structures of this formula and put them higher, and DFT didn't calculate them, so one may still be lower."]}, "run_times": {"this_property": ["r²SCAN single point with band energies (12 atoms, 300 k-points, bands at 32 k-points): 16 s on 4 vCPUs (AMD EPYC).", "r²SCAN single point with band energies, 2 runs (12 atoms, 300 k-points): 8 s (bands at 90 k-points) and 17 s (bands at 320 k-points) on 16 vCPUs (AMD EPYC).", "BoltzTraP2, band interpolation and Boltzmann transport, 2 runs (12 atoms, 8 bands): 4 s (32 irreducible k-points) and 4 s (90 irreducible k-points) on 4 vCPUs (AMD EPYC).", "Together these used 8.3 vCPU-minutes."]}}